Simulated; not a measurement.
{"formula": "Ba2CaV2O8", "space_group": "R-3m", "property": "surface energy and band edges", "of": {"face": "(1 1 -2 6)", "termination": "O (out of 3 O), with Ba at 0.59 Å, O (out of VO) at 1.09 Å, V (out of VO) at 1.44 Å, 3 O at 2.18 Å, Ca at 2.33 Å, 2 O (out of 3 O) at 2.49 Å and Ba at 2.79 Å beneath it as cut"}, "method": {"name": "r²SCAN on a slab", "program": "dft"}, "notes": ["The cut isn't flat, but goes round some atoms.", "The cut breaks 22.5 Ba–O (2.79 to 2.96 Å) and 4.5 Ca–O (2.57 Å) bonds per nm², besides 4.5 Ca–O (3.31 Å) contacts, for the two new faces together.", "The slab is bare and stoichiometric. A learned potential (PET-OMat) chose its cut and starting positions, from which r²SCAN relaxed it, with its middle held.", "The remaining notes are on the crystal's structure and ground state.", "In our tests on thirteen oxides of pentavalent V, the gap in r²SCAN was from 13% narrower than the measured one to 30% wider, and more often wider."], "caution": "Some of these results are doubtful; see the notes after them.", "values": {"surface_energy_J_per_m2": null, "ionisation_energy_eV": null, "electron_affinity_eV": null}, "structure": {"cell": {"a": 5.711, "c": 20.779}, "sites": [["Ba", "6c", 0, 0, 0.2014], ["Ca", "3a", 0, 0, 0], ["V", "6c", 0, 0, 0.4006], ["O", "6c", 0, 0, 0.3203], ["O", "18h", 0.1685, 0.8315, 0.0939]], "relaxed_in": "r²SCAN", "starting_structure": "a calculated one from the Open Quantum Materials Database", "slab": {"atoms": 104, "thickness_A": 17.6, "surface_cell": {"a": 9.56, "b": 9.89, "gamma": 110.2}}}, "ground_state": {"method": "r²SCAN", "program": "dft", "energy_above_hull_meV_per_atom": 54, "magnetic_order": "none"}, "notes_on_the_results": {"notes": ["More than 3.5 Å below the face, neighbouring atoms move 1.0 Å against each other as the slab relaxes, so it may no longer be a piece of this crystal. So its figures are unreliable, and none is given as a value."], "on_the_method": {"known_error": "None applies, since it gives no value."}}, "run_times": {"this_property": ["The learned potential PET-OMat, first guess at the structure, which DFT may not use (13 atoms): 10 s on 4 vCPUs (AMD EPYC).", "The learned potential PET-OMat, screening and relaxations of candidate slabs, 4 runs (at most 128 atoms): from 1.7 min (1 face) to 10 min (14 faces) on 16 vCPUs, summing to 19 min.", "r²SCAN relaxation in a fixed cell, 6 runs (cell with vacuum): from 26 s (39 atoms, 9 k-points, 7 steps) to 60 s (104 atoms, 4 k-points, 10 steps) on 16 vCPUs, summing to 4.6 min.", "r²SCAN single point, 7 runs (cell with vacuum): from 20 s (39 atoms, 12 k-points) to 87 s (78 atoms, 8 k-points) on 16 vCPUs (Intel Xeon), summing to 5.5 min.", "r²SCAN single point, 4 runs: from 14 s (13 atoms, 64 k-points) to 55 s (39 atoms, 6 k-points, cell with vacuum) on 4 vCPUs (Intel Xeon), summing to 1.7 min.", "r²SCAN single point with band energies, 3 runs (cell with vacuum): from 78 s (65 atoms, 12 k-points, bands at 22 k-points) to 3.9 min (104 atoms, 9 k-points, bands at 14 k-points) on 16 vCPUs (Intel Xeon), summing to 7.2 min.", "r²SCAN single point with band energies, 2 runs (13 atoms, bands at 1 k-point): 8 s (36 k-points) and 9 s (49 k-points) on 4 vCPUs (Intel Xeon).", "HSE06 single point with band energies (13 atoms, 36 k-points, bands at 3 k-points): 15 s on 16 vCPUs (AMD EPYC).", "HSE06 single point, 2 runs (cell with vacuum): 1.7 min (39 atoms, 6 k-points) and 3.5 min (52 atoms, 9 k-points) on 16 vCPUs (Intel Xeon).", "Together these used 11 vCPU-hours.", "These runs were for 3 cuts of its faces together."]}}